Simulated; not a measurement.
{"formula": "CaB2TeO6", "space_group": "R-3", "property": "Bader charges", "method": {"name": "r²SCAN, with Bader's analysis of the density", "program": "our DFT code", "known_error": "In our tests on over 100 crystals, our DFT code's and VASP's mean charges of an element differed by 0.01 e in the median, and by about 0.3 e at most, in perchlorates, where our DFT code's match a calculation with all the electrons."}, "notes": ["A Bader charge is not an oxidation state: in a salt it's usually smaller, and in an alloy it also counts how the atoms share the space.", "Our own script averages the atoms' charges, and gives any maximum of the density on a bond between two like atoms of a non-metal or metalloid to those atoms.", "The values leave out spin–orbit coupling.", "The remaining notes are on the crystal's structure and ground state.", "The gap in r²SCAN is typically 20 to 30% too narrow, by our tests.", "With spin–orbit coupling a gap in r²SCAN is usually too narrow, so it needn't be nearer the real one than the gap without."], "values": {"mean_charges_e": {"Ca": 1.66, "B": 2.41, "Te": 2.47, "O": -1.49}, "mean_basin_volumes_Å3": {"Ca": 11.9, "B": 1.6, "Te": 13.7, "O": 14.8}}, "structure": {"cell": {"a": 4.964, "c": 16.584}, "sites": [["Ca", "3a", 0, 0, 0], ["B", "6c", 0, 0, 0.2437], ["Te", "3b", 0, 0, 0.5], ["O", "18f", 0.0145, 0.2846, 0.2452]], "relaxed_in": "r²SCAN", "starting_structure": "a calculated one from the Open Quantum Materials Database"}, "ground_state": {"method": "r²SCAN", "program": "our DFT code", "energy_above_hull_meV_per_atom": 116, "magnetic_order": "none"}, "run_times": {"this_property": ["Our DFT code, r²SCAN single point with Bader charges (10 atoms, 400 k-points): 12 s on 4 vCPUs (AMD EPYC)."]}}